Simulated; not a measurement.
{"property": "core-level binding energies and their shifts (XPS)", "surface": "bare RuAl(110)", "species": "SnCl4 (tin tetrachloride), adsorbed whole. Its Sn is bonded to 1 Ru of the surface; 3 of its Cl are each bonded to 1 Ru of the surface.", "structure_from": "r²SCAN+rVV10 in our DFT code relaxed it, after a search with a learned potential. It's the lowest structure found in which the adsorbate stays whole, but the search also met a lower product of a reaction. In that functional it lies at -3.87 eV from the clean slab and the free adsorbate.", "series": ["Core levels after adsorption of the compounds MCl4 on bare RuAl(110), changing the central atom M", "Core levels after adsorption of SnCl4 on bare silicides and aluminides, changing the compound"], "slab": "The slab was cut from the bulk crystal, with 4 atomic layers. The lowest 2 are held at the bulk's places. Here its cell has 32 Ru, 32 Al, Sn and 4 Cl in all, on 1.00 nm², which makes 1.00 of the added species per nm².", "definition": "A binding energy is the energy that takes one electron out of that atom's core shell, with the other electrons relaxed and the nuclei held, as in the main line of an X-ray photoelectron spectrum (XPS). It counts from the Fermi level. For a shift from a gas, the clean face's work function is added. A shift is this line less the other, so that a positive one is a higher binding energy. Its initial-state part is the change in the depth of the shell's Kohn–Sham level without a hole, and its final-state part is the rest, which is negative where the hole is better screened. Satellites, multiplets and vibrations are left out.", "method": "Plane-wave PAW DFT in VASP 6.6.1, in r²SCAN, RPBE and PBEsol, all on that one structure, with a cutoff of 450 eV, real-space projectors, Gaussian smearing of 0.15 eV, a Γ-centred 3×3 mesh, and the Coulomb kernel cut off across the vacuum. The PAW files are Ru, Al_GW, Sn_d and Cl_GW. Each energy is the difference of two self-consistent total energies, with and without the hole (ΔSCF). The hole is spherical and has no spin, and the rest of the core is frozen. The runs have no spin. The electron goes to the Fermi level. Our own classical correction, for a charge and its mirror image with the calculated dipole, takes out the repulsion of the hole's periodic images. Charges are Bader's, from critic2, and count the hole's own. They're only a rough guide to a shift, since a hole makes its atom's basin swell, and the border between two atoms of one element moves easily. So a species' gain of Bader electrons overstates what the hole draws from the slab, most of all where its atom is bonded to the surface. A bond here is a distance within about 0.4 Å of the sum of two covalent radii.", "scale": "The calculation gives only differences, so each functional is made to match one measured line of each element, which no shift depends on: Sn 3d5/2 at 484.9 eV from the Fermi level in white tin (as given by the X-Ray Data Booklet); Cl 2p3/2 at 207.39 eV in HCl gas (as given by Beach, 1985); Ru 3d5/2 at 280 eV from the Fermi level in ruthenium (as given by the X-Ray Data Booklet); Al 2p3/2 at 72.7 eV from the Fermi level in aluminium (as given by Preobrajenski et al., 2021).", "known_errors": "Our lab check was on faces of metals, clean and with atoms or small molecules. r²SCAN missed 19 measured shifts of the substrate's own top atoms by 0.07 eV on average, or 20% of their mean size (RPBE by 0.06 eV and PBEsol by 0.06 eV), and by 0.1 at most, and had the right sign in 15 of the 15 of 0.2 eV or more. It missed 34 binding energies by 0.20 eV on average, or 0.05% (RPBE by 0.26 eV and PBEsol by 0.27 eV), and by 0.7 at most. In a change of those from one species or surface to another it missed by 0.29 eV, or 23% of the changes' mean size. That met our own marks. It had no case like this one, with such a species on this sort of substrate, so these values' errors may be larger. The scale of Sn, Ru and Al is set in a metallic crystal, and carries over to other materials less well. On such scales r²SCAN's binding energies of gases were off from measurements by -0.1 to +0.1 eV for Sn, -1.2 to -0.3 eV for Ti, -1.1 to -0.3 eV for Cr, +0.3 to +0.4 eV for Fe and +0.2 to +0.9 eV for Co (at most 0.3%), and no other element was tested. A distance between such a line and another element's has that error too, and shifts between like compounds should be surer. On the molecules by which we chose the PAW files, r²SCAN's shifts differed on average from those of all-electron PySCF, whose whole core relaxes, by 0.03 eV for Sn (1%; 5 molecules; 0.17 eV in the final-state part alone), 0.09 eV for Cl (3%; 7 molecules; 0.03 eV in the final-state part alone), 0.34 eV for Ru (5%; 3 molecules; 0.07 eV in the final-state part alone) and 0.15 eV for Al (6%; 6 molecules; 0.09 eV in the final-state part alone). In tests on Al, Cu or Ru, a line moved by 0.02 eV on average and 0.07 at most with the holes twice as far apart, at the same coverage (6 holes, in PBEsol); by 0.01 eV on average and 0.02 at most with a finer k-mesh (6 holes, in PBEsol); by 0.04 eV on average and 0.14 at most with a cutoff of 600 eV and exact projectors (6 holes, in r²SCAN). At the top of a tall species the holes' distance moved one by 0.11 eV. No thicker slab of a metal was tested. No shift of a surface species from a free molecule was checked against measurements, and such a one also has the error of the face's vacuum level. The lines are for this coverage, and include the field of the species in the other cells. In three PBEsol tests outside metals, a quarter of the coverage moved a line by 0.14 to 0.37 eV, or 14 to 27% of the species' change to the vacuum level. A line also depends on its structure: bonds 0.02 Å shorter moved one molecule's Hf 4f by 0.22 eV.", "doubts_on_the_structure": ["It counts as whole, but has 3 Sn–Cl bonds stretched by over 18%, and so has gone part of the way to a reaction."], "substrate": {"about": "Its own lines are of a hole in a supercell of 128 atoms of the bulk crystal, at the slab's calculated lattice. The scales' crystals have lattices of their own, so even a pure metal's line can differ a little from the one that sets its scale.", "binding_energy_eV": {"Ru 3d5/2": {"r²SCAN": 278.67, "RPBE": 278.71, "PBEsol": 278.68}, "Al 2p3/2": {"r²SCAN": 71.62, "RPBE": 71.71, "PBEsol": 71.67}}, "clean_face's_work_function_eV": {"r²SCAN": 4.75, "RPBE": 4.58, "PBEsol": 4.8}, "work_function_with_the_species_in_r²SCAN_eV": 5.74}, "lines": [{"line": "Sn 3d5/2", "atom": "Sn1", "which_is": "Sn in SnCl4, bonded to 3 Cl, and to Ru of the surface", "atoms_like_it_with_itself": 1, "bond_lengths_ang": {"Cl": [2.32, 2.73, 2.78], "surface Ru": [2.54]}, "height_over_the_clean_face's_outermost_heavy_atom_ang": 2.4, "binding_energy_eV": {"r²SCAN": 485.88, "RPBE": 485.76, "PBEsol": 485.71}, "shifts": [{"from": "free SnCl4's Sn bonded to 4 Cl", "eV": {"r²SCAN": -4.37, "RPBE": -4.33, "PBEsol": -4.21}, "initial-state_part_in_r²SCAN_eV": -1.57, "final-state_part_in_r²SCAN_eV": -2.8}], "in_r²SCAN": {"bader_charge_without_and_with_the_hole_e": [1.31, 1.31], "species'_gain_of_bader_electrons_with_the_hole": 0.89, "correction_for_the_hole's_images_already_included_eV": -0.01}}, {"line": "Cl 2p3/2", "atom": "Cl2", "which_is": "Cl in SnCl4, bonded to Sn, and to Ru of the surface", "atoms_like_it_with_itself": 1, "bond_lengths_ang": {"Sn": [2.78], "surface Ru": [2.4]}, "height_over_the_clean_face's_outermost_heavy_atom_ang": 2.5, "binding_energy_eV": {"r²SCAN": 197.6, "RPBE": 197.68, "PBEsol": 197.73}, "shifts": [{"from": "free SnCl4's Cl bonded to Sn", "eV": {"r²SCAN": -3.94, "RPBE": -3.9, "PBEsol": -3.73}, "initial-state_part_in_r²SCAN_eV": -1.15, "final-state_part_in_r²SCAN_eV": -2.79}], "in_r²SCAN": {"bader_charge_without_and_with_the_hole_e": [-0.57, -0.03], "species'_gain_of_bader_electrons_with_the_hole": 0.61, "correction_for_the_hole's_images_already_included_eV": -0.02}}, {"line": "Cl 2p3/2", "atom": "Cl3", "which_is": "Cl in SnCl4, bonded to Sn, and to Ru of the surface", "atoms_like_it_with_itself": 1, "bond_lengths_ang": {"Sn": [2.73], "surface Ru": [2.48]}, "height_over_the_clean_face's_outermost_heavy_atom_ang": 2.4, "binding_energy_eV": {"r²SCAN": 197.91, "RPBE": 197.97, "PBEsol": 198.02}, "shifts": [{"from": "free SnCl4's Cl bonded to Sn", "eV": {"r²SCAN": -3.62, "RPBE": -3.61, "PBEsol": -3.45}, "initial-state_part_in_r²SCAN_eV": -0.8, "final-state_part_in_r²SCAN_eV": -2.82}], "in_r²SCAN": {"bader_charge_without_and_with_the_hole_e": [-0.59, -0.04], "species'_gain_of_bader_electrons_with_the_hole": 0.61, "correction_for_the_hole's_images_already_included_eV": -0.01}}, {"line": "Cl 2p3/2", "atom": "Cl4", "which_is": "Cl in SnCl4, bonded to Ru of the surface", "atoms_like_it_with_itself": 1, "bond_lengths_ang": {"surface Ru": [2.38]}, "height_over_the_clean_face's_outermost_heavy_atom_ang": 2.5, "binding_energy_eV": {"r²SCAN": 197.51, "RPBE": 197.6, "PBEsol": 197.65}, "shifts": [{"from": "free SnCl4's Cl bonded to Sn", "eV": {"r²SCAN": -4.02, "RPBE": -3.98, "PBEsol": -3.81}, "initial-state_part_in_r²SCAN_eV": -1.21, "final-state_part_in_r²SCAN_eV": -2.81}], "in_r²SCAN": {"bader_charge_without_and_with_the_hole_e": [-0.56, -0.03], "species'_gain_of_bader_electrons_with_the_hole": 0.61, "correction_for_the_hole's_images_already_included_eV": -0.02}}, {"line": "Cl 2p3/2", "atom": "Cl5", "which_is": "Cl in SnCl4, bonded to Sn", "atoms_like_it_with_itself": 1, "bond_lengths_ang": {"Sn": [2.32]}, "height_over_the_clean_face's_outermost_heavy_atom_ang": 4.8, "doubt": "The hole draws much of an electron from the slab, although it lies over 4 Å above the surface. That state may be weak in a spectrum, whose main line would then lie higher.", "binding_energy_eV": {"r²SCAN": 198.01, "RPBE": 198.03, "PBEsol": 198.03}, "shifts": [{"from": "free SnCl4's Cl bonded to Sn", "eV": {"r²SCAN": -3.52, "RPBE": -3.55, "PBEsol": -3.43}, "initial-state_part_in_r²SCAN_eV": -1.31, "final-state_part_in_r²SCAN_eV": -2.21}], "in_r²SCAN": {"bader_charge_without_and_with_the_hole_e": [-0.52, 0.05], "species'_gain_of_bader_electrons_with_the_hole": 0.73, "correction_for_the_hole's_images_already_included_eV": -0.13}}, {"line": "Ru 3d5/2", "atom": "Ru6", "which_is": "surface Ru bonded to 6 Al and 4 Ru, and to Sn of the species", "atoms_like_it_with_itself": 1, "bond_lengths_ang": {"Al": [2.55, 2.56, 2.56, 2.56, 2.58, 2.58], "Ru": [2.92, 2.99, 3.01, 3.01], "species Sn": [2.54]}, "height_over_the_clean_face's_outermost_heavy_atom_ang": 0.0, "binding_energy_eV": {"r²SCAN": 278.75, "RPBE": 278.77, "PBEsol": 278.74}, "shifts": [{"from": "the substrate's own line", "eV": {"r²SCAN": 0.09, "RPBE": 0.07, "PBEsol": 0.06}, "initial-state_part_in_r²SCAN_eV": 0.0, "final-state_part_in_r²SCAN_eV": 0.09}], "in_r²SCAN": {"bader_charge_without_and_with_the_hole_e": [-2.03, -1.88], "correction_for_the_hole's_images_already_included_eV": 0.0}}, {"line": "Ru 3d5/2", "atom": "Ru7", "which_is": "surface Ru bonded to 6 Al and 4 Ru, and to Cl of the species", "atoms_like_it_with_itself": 3, "bond_lengths_ang": {"Al": [2.57, 2.58, 2.58, 2.6, 2.67, 2.67], "Ru": [2.96, 3.01, 3.07, 3.09], "species Cl": [2.4]}, "height_over_the_clean_face's_outermost_heavy_atom_ang": 0.2, "binding_energy_eV": {"r²SCAN": 278.84, "RPBE": 278.87, "PBEsol": 278.86}, "shifts": [{"from": "the substrate's own line", "eV": {"r²SCAN": 0.17, "RPBE": 0.16, "PBEsol": 0.17}, "initial-state_part_in_r²SCAN_eV": 0.3, "final-state_part_in_r²SCAN_eV": -0.13}], "in_r²SCAN": {"bader_charge_without_and_with_the_hole_e": [-1.41, -1.3], "range_of_the_like_atoms'_initial-state_shifts_from_this_one_eV": [-0.02, 0.03], "correction_for_the_hole's_images_already_included_eV": 0.0}}], "agreement_of_the_functionals": {"shifts_whose_sign_they_agree_on": 6, "shifts_whose_sign_they_disagree_on": 0, "other_shifts_within_0.1_eV_of_zero_in_one_or_more": 1, "their_mean_span": "0.13 eV, or 5% of the shifts' mean size"}, "clean_face's_top_atoms'_binding_energies_in_r²SCAN_eV": ["Ru bonded to 6 Al and 4 Ru, 0.0 Å deep: 278.53", "Ru bonded to 8 Al and 6 Ru, 2.1 Å deep: 278.81"], "structure": {"about": "In Å, with z along the outward normal. The atoms with lines are numbered, and the rest of the species and the slab's nearest atoms follow.", "cell_ang": [[11.907, 0.0, 0.0], [-5.954, 8.42, 0.0], [0.0, 0.0, 22.0]], "atoms": ["Sn1 0.00 0.00 0.00", "Cl2 -2.77 -0.17 0.07", "Cl3 0.04 2.73 -0.04", "Cl4 2.82 -0.21 0.06", "Cl5 0.03 -0.14 2.32", "Ru6 0.02 -0.58 -2.47", "Ru7 -2.98 -0.54 -2.30", "Ru 3.02 -0.54 -2.29", "Ru 0.02 3.65 -2.34", "Al 1.52 -2.65 -2.45", "Al 1.54 -0.56 -4.52", "Al -1.51 -0.56 -4.52", "Al -1.48 -2.65 -2.45", "Al -4.45 1.57 -2.46", "Al 1.49 1.53 -2.53", "Al -4.46 -2.64 -2.46", "Al -1.46 1.53 -2.53", "Al -4.43 -0.56 -4.54", "Ru 0.02 -2.65 -4.54", "Ru -5.94 -0.53 -2.50", "Ru 0.02 1.55 -4.56", "Ru -2.97 1.55 -4.55", "Ru -2.96 -2.66 -4.54", "Al 4.49 1.58 -2.47"]}, "run_times": ["the ground state of a slab in VASP, in PBEsol and then RPBE and then r²SCAN (69 atoms): 462 s on 16 vCPUs (AMD EPYC).", "a core hole of a slab in VASP, in PBEsol and then RPBE and then r²SCAN, 7 runs (69 atoms): 755 to 1,391 s each on 16 vCPUs (AMD EPYC, Intel Xeon)."]}